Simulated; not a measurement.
{"formula": "C19H15N3", "space_group": "P-1", "property": "orbital make-up of the electronic states", "method": {"name": "r²SCAN+rVV10, with Löwdin's projections of the states", "program": "our DFT code", "known_error": "In our tests on 61 crystals, our DFT code and VASP agreed within 0.05 eV on a centre and 1 point on a share nine times in ten, but another choice of orbitals often changes a share by 10 to 60% of itself, and typically moves a centre by 0.1 eV, or by 0.3 for an early metal's d and 0.7 for a metal's p."}, "notes": ["Our DFT code projects the states on free atoms' orbitals, made orthogonal by Löwdin's method, and our own script averages over energy, so counts and shares are approximate.", "A shell's centre is the mean energy of the middle 80% of its filled states, over all its element's atoms, and its marks are the means around their 10% and 90% points. Its count includes its share of the bonds, so a formally empty shell has one too.", "Energies are from the valence-band top, and states are counted down to −12 eV. A shell may have gaps between its marks, so its centre is a mean and needn't be a level. Weight in a distant band can pull a mark far out, and the centre too.", "The shares of the highest filled and the lowest empty state are means over any states that are degenerate with them. Those within 0.3 eV can differ, since a flatter band nearby can outweigh that state.", "The rest of the states lies in shells that aren't named, such as most elements' outer s, or in no orbital, as between the atoms.", "The remaining notes are on the crystal's structure and ground state.", "In a crystal of molecules, the gap in r²SCAN+rVV10 was typically 35 to 45% narrower than by G₀W₀ in our tests."], "caution": "Some of these results are doubtful; see the notes after them.", "values": {"filled_shells": {"C 2p": {"electrons_per_atom": 2.8, "centre_eV": -4.86, "lower_mark_eV": -9.5, "upper_mark_eV": -1.2}, "H 1s": {"electrons_per_atom": 0.7, "centre_eV": -5.67, "lower_mark_eV": -9.8, "upper_mark_eV": -3.2}, "N 2p": {"electrons_per_atom": 3.4, "centre_eV": -4.48, "lower_mark_eV": -10.1, "upper_mark_eV": -0.8}}, "shares_within_0.3_eV_of_the_valence_band_top_percent": {"C 2p": 63, "N 2p": 33, "H 1s": 3, "the rest": 1}, "shares_within_0.3_eV_of_the_conduction_band_bottom_percent": {"C 2p": 66, "N 2p": 29, "H 1s": 1, "the rest": 4}, "shares_of_the_highest_filled_state_percent": {"C 2p": 62, "N 2p": 34, "H 1s": 2, "the rest": 1}, "shares_of_the_lowest_empty_state_percent": {"C 2p": 62, "N 2p": 32, "H 1s": 1, "the rest": 5}}, "structure": {"cell": {"a": 8.039, "b": 8.278, "c": 11.284, "alpha": 77.46, "beta": 81.24, "gamma": 71.22}, "sites": [["C", "2i", 0.0093, 0.3128, 0.4454], ["C", "2i", 0.0129, 0.6109, 0.7717], ["C", "2i", 0.024, 0.8365, 0.1905], ["C", "2i", 0.0605, 0.3942, 0.3307], ["C", "2i", 0.0926, 0.175, 0.8858], ["C", "2i", 0.1165, 0.7739, 0.5423], ["C", "2i", 0.1272, 0.7434, 0.9726], ["C", "2i", 0.1369, 0.7, 0.7586], ["C", "2i", 0.19, 0.7808, 0.644], ["C", "2i", 0.2042, 0.7964, 0.1559], ["C", "2i", 0.2581, 0.7489, 0.041], ["C", "2i", 0.3131, 0.9738, 0.2582], ["C", "2i", 0.3287, 0.811, 0.2339], ["C", "2i", 0.4053, 0.2821, 0.0192], ["C", "2i", 0.4161, 0.7199, 0.961], ["C", "2i", 0.4279, 0.9918, 0.3315], ["C", "2i", 0.429, 0.3167, 0.639], ["C", "2i", 0.4441, 0.1536, 0.6162], ["C", "2i", 0.4594, 0.6655, 0.2851], ["H", "2i", 0.0237, 0.454, 0.1388], ["H", "2i", 0.028, 0.1225, 0.7228], ["H", "2i", 0.0651, 0.3194, 0.5252], ["H", "2i", 0.1567, 0.4641, 0.3207], ["H", "2i", 0.1577, 0.8374, 0.4535], ["H", "2i", 0.2326, 0.1445, 0.8557], ["H", "2i", 0.2124, 0.086, 0.2174], ["H", "2i", 0.2879, 0.8478, 0.6358], ["H", "2i", 0.3146, 0.3148, 0.0983], ["H", "2i", 0.3298, 0.4306, 0.5982], ["H", "2i", 0.3558, 0.3746, 0.9383], ["H", "2i", 0.3558, 0.1397, 0.5579], ["H", "2i", 0.4053, 0.1548, 0.0066], ["H", "2i", 0.4175, 0.1199, 0.3463], ["H", "2i", 0.4731, 0.5387, 0.2657], ["N", "2i", 0.0451, 0.2215, 0.9947], ["N", "2i", 0.2104, 0.7087, 0.8617], ["N", "2i", 0.3849, 0.6982, 0.8548]], "relaxed_in": "r²SCAN+rVV10", "starting_structure": "a measured one from the Crystallography Open Database"}, "ground_state": {"method": "r²SCAN+rVV10", "program": "our DFT code", "energy_above_hull_meV_per_atom": 194, "magnetic_order": "none"}, "notes_on_the_results": {"notes": ["What a shell has below the lowest energy that is counted, as in the 2s bands of N, O and F, is left out, so its count can be short. That limit may run through a band here, so the marks and centres of N 2p may depend on it."]}, "run_times": {"this_property": ["Our DFT code, r²SCAN+rVV10 single point with density of states (74 atoms, 48 k-points, 320-point k-mesh for the density of states): 6.0 min on 16 vCPUs (AMD EPYC)."]}}